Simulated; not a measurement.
{"fragment": "Ru(EtCp)(dmpd)", "formula": "RuC14H20", "covered_by": "CO*, 10 in the cell, or 5.9 a nm²", "abbreviations": {"dmpd": "2,4-dimethylpentadienyl, C7H11", "EtCp": "ethylcyclopentadienyl, C7H9"}, "face": "Ru(10-15)", "about": "Part of a network of reactions for the thermal atomic layer deposition of Ru on itself. The slab was cut from the crystal at rev-vdW-DF2's lattice (a = 2.711, c = 4.276 Å), and is 7.2 Å thick, with its lowest 50% of atoms held. It has narrow (0001) terraces, between steps of both close-packed sorts. In rev-vdW-DF2's tests of this slab with Cl, CO and an adatom, a finer k-mesh than the energies' moved an energy of adsorption by up to 0.01 eV (0.6%), a wider cell (where the site was the same) by 0.01 eV (0.6%), and more held layers by 0.13 eV (7.0%), where the percentages are of those energies' mean size.", "method": "Plane-wave PAW DFT in our DFT code. rev-vdW-DF2 made the structures and vibrations, from starts that learned potentials proposed, and r²SCAN+rVV10, optB88-vdW and RPBE are single points on those structures. optB88-vdW is close kin to rev-vdW-DF2, so their agreement shows little. RPBE has no dispersion, so it binds large fragments too weakly, to the slab and to each other. A star marks what is adsorbed. Energies are electronic, with no zero-point energy unless they say so. PET-MAD ran with D3 dispersion. The slab is Ru100, with its lowest 50 atoms held, in a cell of 1.69 nm² by 30 Å, with a dipole correction. Its k-mesh is 2×2 shifted for structures and 2×2 shifted for energies, which are extrapolated from a Gaussian smearing of 0.2 eV. Each energy had a search for lower electronic states. rev-vdW-DF2's also tested for a magnet, and the other methods have spin only where it found one. In a bond or a structure the slab's atoms are marked (s) and the layer's (l), and z is from the slab's highest atom under the layer alone. Atoms count as bonded within 1.22 times the sum of their covalent radii plus 0.1 Å, and hollows of different stacking aren't told apart. Wavenumbers are with the slab held still, so by the reduced mass the stretch of a bond to one of its atoms is too low, by up to about half where that atom is much the lighter. The layer is held still too, so the stretch of a heavy atom's bond to one of its light atoms can be several times too low. The layer's copies are spectators, and whatever the equation names is added to them. Every structure has that same count, which stay whole on the slab but are arranged anew, and its energy is taken against the layer alone, as its own search arranged it, which needn't be the lowest way. What is added can squeeze the spectators into the rest of a small cell, which can cost more than on a wide face at this coverage. Only a metal atom that is added, bare or in a complex, may bond to spectators, and not if one of its ligands is their like. Any other bond to one counts as another species, and so as another step. Whether such a layer would form, or last at a process's temperature, isn't tested here.", "the_layer_alone_in_rev-vdW-DF2": {"copies_by_their_bonds": {"C to 2 Ru": 10}}, "known_errors": ["Against 9 binding energies of H, O and small molecules on Ru, Rh and Ir, derived from measurements, the mean absolute error was 0.33 eV (29% of the mean size) in rev-vdW-DF2, 0.49 (43%) in r²SCAN+rVV10, 0.33 (29%) in optB88-vdW and 0.29 (25%) in RPBE. In rev-vdW-DF2, all of them were too strong. RPBE's error is mostly that of NH₃ and two alkanes, which it binds too weakly or not at all. In rev-vdW-DF2, 7 differences between them of over 0.2 eV (0.61 on average) were 25% off, and 100% had the right sign. So rev-vdW-DF2 missed our pass mark (0.2 eV and 25%, with differences under 50% off and 85% right in sign). Trends between faces are barely tested. No measured case had a halogen, a precursor or a large ligand, or was on Mo or a compound.", "In all 26 whole reactions that were checked against tabulated enthalpies (of metal halides, carbonyls and RuO₄), all four methods put the way from the gaseous precursor to the film too far uphill, by a mean 1.6 to 1.9 eV a molecule (47% to 57% of the mean size). Their spread doesn't show this error, and how it's shared among the steps is unknown.", "That check is of clean faces. Among spectators only two values were checked, water's binding among O on Ru and CO's barrier to burning among O on Rh (with 0.44 of a layer, against the measured 0.5), and the mean absolute error was 0.18 eV (20% of the mean size) in rev-vdW-DF2, 0.33 (37%) in r²SCAN+rVV10, 0.18 (21%) in optB88-vdW and 0.27 (30%) in RPBE. These are too few for a pass.", "A lower arrangement may exist. A fragment that is no step's reactant has seldom had such a start.", "Of 161 random states and tops on covered faces, a search twice as long from another seed found one lower by over 0.1 eV for 29 (18%), by 1.12 eV at most, and only a higher one for 25. It found one for 1 of the 2 that had none.", "In 14 random cases with no spin in the narrower cells, VASP's r²SCAN+rVV10 gave the saddles' heights over their two ends within 0.008 eV of this program's on average (1.0% of their mean size), and 0.04 eV at worst."], "search": "The learned potential PET-MAD relaxed 56 starts, and then 64 changes to the lowest. The starts brought the free molecule down onto the layer or into a hole in it, or took its poses from the clean face, so a lower form may lie behind a barrier. One more had DFT's state on the clean face, held while the spectators settled. Another learned potential relaxed the lowest again. DFT relaxed 6 of the proposed structures.", "reaction": "Ru(EtCp)(dmpd)(g) → Ru(EtCp)(dmpd)*", "its_energy_eV": {"covered": {"rev-vdW-DF2": -3.83, "r²SCAN+rVV10": -4.33, "optB88-vdW": -3.69, "RPBE": 0.82, "range": "5.15 eV, 163% of their mean size (0.64 eV without RPBE)", "signs": "differ, but only by RPBE's"}, "clean": {"r²SCAN+rVV10": -4.7, "optB88-vdW": -4.17, "RPBE": -1.54}}, "rise_from_the_clean_face_eV": {"r²SCAN+rVV10": 0.37, "optB88-vdW": 0.49, "RPBE": 2.36, "signs": "agree"}, "in_rev-vdW-DF2": {"bonded": "Ru to 5 Ru; C to 1 Ru (×3); C to 2 Ru (×3); H to 1 Ru", "bonded_on_the_clean_face": "Ru to 3 Ru; C to 1 Ru (×4)", "bonds_to_the_slab_Å": {"Ru1–Ru(s)": [2.63, 2.63, 2.66, 2.67, 2.72], "C2–Ru(s)": [2.23], "C5–Ru(s)": [2.13], "C10–Ru(s)": [2.24, 2.27], "C13–Ru(s)": [2.15, 2.41], "H14–Ru(s)": [1.88], "C27–Ru(s)": [2.27], "C34–Ru(s)": [2.16, 2.4]}, "own_bonds_Å": {"C2–C5": 1.44, "C5–C6": 1.5, "C5–C10": 1.48, "Ru1–C12": 2.24, "C10–C12": 1.53, "C12–C13": 1.51, "C13–H14": 1.17, "C12–C16": 1.54, "C20–C24": 1.54, "C24–C27": 1.5, "Ru1–C28": 2.3, "C27–C28": 1.46, "Ru1–C30": 2.16, "C28–C30": 1.43, "Ru1–C32": 2.41, "C30–C32": 1.43, "C27–C34": 1.47, "C32–C34": 1.49}, "bader_charge_e": -0.33, "bader_charges_e": {"Ru1": 0.32, "C2": -0.2, "C5": -0.08, "C6": 0.03, "C10": -0.21, "C12": -0.08, "C13": -0.23, "C16": 0.03, "C20": 0.03, "C24": 0.07, "C27": -0.09, "C28": -0.1, "C30": -0.11, "C32": -0.08, "C34": -0.2}, "work_function_eV": {"the_layer_alone": 6.59, "with_it": 5.21}, "wavenumbers_cm-1": "77 86 98 109 121 127 145 166 179 185 195 199 201 215 222 240 253 255 267 293 319 338 347 369 394 413 436 457 513 543 556 565 594 619 647 699 748 754 775 787 813 828 838 875 892 896 925 936 943 967 979 988 998 1004 1008 1022 1034 1041 1047 1103 1112 1150 1178 1185 1220 1239 1265 1281 1283 1310 1312 1349 1353 1357 1362 1377 1380 1406 1425 1432 1433 1436 1442 1444 1450 2191 2587 2643 2822 2915 2916 2927 2942 2957 2981 2993 3009 3023 3030 3044 3060 3062 3104 3116 3144", "to_the_nearest_spectators_Å": ["H25–O(l) 2.25", "H9–O(l) 2.38", "H31–O(l) 2.54"], "structure_Å": "Ru1 0.00 0.00 0.80; C2 3.51 -3.87 1.73; H3 2.60 -4.46 1.62; H4 4.32 -4.44 2.22; C5 3.48 -2.47 2.07; C6 4.46 -1.88 3.04; H7 4.64 -0.81 2.84; H8 4.05 -1.97 4.06; H9 5.43 -2.40 3.02; C10 2.39 -1.62 1.55; H11 2.65 -0.58 1.91; C12 0.88 -1.84 1.72; C13 0.16 -2.85 0.87; H14 0.90 -3.75 0.73; H15 -0.64 -3.30 1.49; C16 0.53 -2.11 3.19; H17 0.85 -3.14 3.44; H18 -0.55 -2.04 3.37; H19 1.05 -1.44 3.90; C20 1.89 3.57 4.25; H21 1.18 4.38 4.05; H22 1.41 2.85 4.93; H23 2.75 4.01 4.77; C24 2.35 2.90 2.95; H25 2.85 3.64 2.32; H26 3.10 2.12 3.18; C27 1.19 2.24 2.25; C28 0.72 0.96 2.76; H29 1.35 0.37 3.42; C30 -0.70 0.86 2.66; H31 -1.36 0.17 3.18; C32 -1.09 1.91 1.78; H33 -2.13 2.14 1.53; C34 0.02 2.89 1.64; H35 -0.18 3.97 1.91; Ru(s) 0.58 0.35 -1.74; Ru(s) -1.98 0.47 -1.01; Ru(s) -0.71 -1.95 -0.88; Ru(s) 1.20 2.19 -0.03; Ru(s) 2.49 -0.12 -0.11; Ru(s) 3.73 -2.54 -0.04; Ru(s) 0.54 -4.28 -1.04; Ru(s) -0.08 4.58 -0.05; O(l) 2.20 5.76 1.89; O(l) 7.09 -3.75 1.98; O(l) -3.74 -0.49 2.59"}, "run_times": ["a search for a fragment's layers with the learned potential PET-MAD (170 atoms): 7,143 s on 16 vCPUs (AMD EPYC).", "anneals by molecular dynamics, and relaxations with a learned potential, and not DFT (120 atoms): 60 s on one shared H100.", "relaxations with a learned potential, and not DFT, 2 runs (120 to 155 atoms): 2 s each on one shared H100.", "rev-vdW-DF2 relaxation of a slab in our DFT code, 10 runs (120 to 155 atoms): 551 to 2,712 s each on 16 vCPUs (AMD EPYC, Intel Xeon).", "rev-vdW-DF2 single point on a slab in our DFT code, with a search for lower electronic states, 7 runs (120 to 155 atoms): 111 to 3,082 s each on 16 vCPUs (AMD EPYC, Intel Xeon).", "a search for a fragment's poses with the learned potential PET-MAD (135 atoms): 2,777 s on 16 vCPUs (AMD EPYC).", "a search for a fragment's poses among spectators with the learned potential PET-MAD (155 atoms): 3,060 s on 16 vCPUs (Intel Xeon).", "a search for spectators' places around a held fragment with the learned potential PET-MAD (155 atoms): 213 s on 16 vCPUs (AMD EPYC).", "r²SCAN+rVV10 single point on a slab in our DFT code, with a search for lower electronic states, 4 runs (120 to 155 atoms): 340 to 761 s each on 16 vCPUs (AMD EPYC, Intel Xeon).", "optB88-vdW single point on a slab in our DFT code, with a search for lower electronic states, 4 runs (120 to 155 atoms): 150 to 291 s each on 16 vCPUs (AMD EPYC, Intel Xeon).", "RPBE single point on a slab in our DFT code, with a search for lower electronic states, 4 runs (120 to 155 atoms): 73 to 140 s each on 16 vCPUs (AMD EPYC, Intel Xeon).", "rev-vdW-DF2 force constants of an adsorbate by finite differences in our DFT code, 6 runs (155 atoms): 1,825 to 4,469 s each on 16 vCPUs (AMD EPYC, Intel Xeon).", "rev-vdW-DF2 relaxation with a molecule's height held in our DFT code, with the learned potential PET-MAD choosing the steps, 2 runs (155 atoms): 2,324 to 3,034 s each on 16 vCPUs (Intel Xeon)."]}